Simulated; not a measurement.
{"material": "amorphous SiO₂/largely crystalline HfO₂ with an oxide layer of 50% Ca and 50% V", "family": "dipole layers between amorphous silica and largely crystalline hafnia", "design": {"dopant": "V", "codopant": "Ca", "share": 50}, "added_cations_1e14_per_cm2": {"Ca": 3.63, "V": 3.63}, "method": "Learned potentials made this structure. NEP89 quenched the two films, and PET-MAD relaxed them, and then, with every mass set to 25 u, melted the middle of the stack at 5000 K, held it at 3200 K for 4.5 ps, cooled it to 1400 K in 9 ps and then to 100 K, and relaxed it. r²SCAN at 500 eV (PAW, Γ point, dipole correction) then relaxed it for up to 12 steps, towards 0.12 eV/Å. Atoms tagged 0 stayed where the potentials put them, and those tagged 2 moved as one body. The undoped stacks' and crystalline oxides' values were calculated beforehand in the DFT code, with the same PAW files. A threshold shift is the vacuum step of a blank, which is the same stack with a layer of HfO₂, less this stack's.", "check_against_measurements": "This method missed its check: for six elements, differences between mean shifts were 0.32 V off, where 0.25 was allowed and predicting no change gives 0.44. That supports a large change's direction, and not its size. The other quantities are unchecked. No measured shift was compared for Ca. No measured shift was compared for V.", "limits": "There is no silicon channel, gate metal or fixed charge, and the layer was put at the interface by hand. The potentials have no explicit long-range electrostatics. PET-MAD's energies favour large dipoles more than r²SCAN's do, so it probably exaggerates differences between layers. The slab's free faces can set its gap. The melt's height is fixed by an assumed volume for each oxide, which the added thickness mostly repeats.", "note": "This is one small glass. Its step scatters from glass to glass by 0.6 to 1.2 V, depending on the layer, so only the mean of many is a prediction. A state's shares are as the DFT code divides it among the atoms, and another division would give other shares.", "zero_of_the_shifts": "The blank only adds HfO₂ to HfO₂, which should shift nothing, yet its vacuum step lies 0.26 ± 0.05 V from that of the stack with no layer, for an unknown cause. So the zero of these shifts is unsure by about that much, and those from the blank were mostly more negative than the measured ones.", "threshold_shift_of_all_cells_V": {"mean": -0.454, "standard_error": 0.074, "cells": 126, "mean_from_the_stack_with_no_layer": -0.197}, "r2SCAN": {"vacuum_step_hafnia_less_silica_eV": 0.112, "slab_gap_eV": 2.273, "highest_filled_state_shares": {"O": 0.95, "Si": 0.0, "Hf": 0.05, "Ca": 0.0, "V": 0.0}, "lowest_empty_state_shares": {"O": 0.27, "Si": 0.0, "Hf": 0.01, "Ca": 0.01, "V": 0.71}, "threshold_shift_V": -2.039, "largest_force_left_eV_per_angstrom": 0.086, "dopants": {"Ca": {"effective_coordination_number": 4.39, "oxygen_bond_angstrom": 2.313, "share_of_its_oxygens_on_Si": 0.36, "share_of_its_oxygens_on_Hf": 0.29}, "V": {"effective_coordination_number": 3.76, "oxygen_bond_angstrom": 1.72, "share_of_its_oxygens_on_Si": 0.07, "share_of_its_oxygens_on_Hf": 0.5}}, "Si_O_Si_bridges": 46, "oxygens_on_one_Si": 4, "O_O_bonds": 0}, "structure_from_the_learned_potentials": {"cell_angstrom": [10.5, 10.5, 29.0], "elements": "O O O O Si O O Si Si Si O O Si O O O O Si Si O O O O O Si Si O Si O O O O O Si Si Si O Si Si Si Si O O O O O O Si O O O O O O O O O O Si Si Si O O Si O O Si O O O Si O O O O O Hf O O Hf O O O O Hf O O O O O O O Hf O Hf O Hf O O Hf O O Hf Hf Hf Hf O Hf Hf O O Hf O O Hf O O O O O O Hf Hf O Hf O O O O O Hf Hf Hf O O Hf O Hf O O Hf O O O O Ca Ca Ca O V O O O O O O O V O O Ca V O O V O", "tags": "1011010000011000100100010110010101111111100011011001010111101110100100012111122221221221111122111222111211122112121221212111211212122222122112221111111111111111111111", "positions_angstrom": [[2.183, 7.284, 10.178], [8.428, 9.501, 7.24], [1.27, 2.648, 9.42], [10.146, 6.487, 12.705], [6.46, 1.243, 5.764], [8.247, 6.252, 10.891], [7.334, 5.438, 5.481], [0.918, 10.482, 6.278], [5.293, 10.36, 8.009], [8.407, 6.592, 5.939], [3.147, 2.494, 5.847], [9.275, 4.083, 12.009], [7.821, 7.842, 11.023], [2.041, 4.934, 5.817], [6.105, 4.55, 7.731], [6.341, 0.931, 7.356], [4.978, 10.3, 9.565], [0.314, 2.493, 8.091], [7.405, 8.448, 7.936], [1.408, 9.783, 9.978], [0.814, 1.424, 7.001], [8.409, 8.034, 5.109], [5.873, 8.886, 7.547], [4.899, 5.234, 9.967], [0.693, 5.272, 6.685], [4.146, 0.248, 10.866], [5.284, 1.048, 11.683], [3.574, 0.929, 5.892], [9.287, 2.164, 8.484], [5.17, 2.668, 9.454], [3.861, 0.274, 7.368], [3.552, 9.297, 11.418], [2.281, 0.068, 5.38], [0.208, 9.404, 8.946], [10.224, 8.132, 12.73], [9.588, 5.571, 11.483], [1.269, 8.511, 12.331], [0.865, 6.655, 9.403], [8.914, 1.294, 9.818], [10.039, 2.682, 12.336], [2.073, 8.715, 10.961], [7.872, 6.982, 7.431], [10.147, 10.115, 5.33], [5.003, 0.852, 5.094], [9.642, 2.299, 13.849], [10.291, 7.869, 9.257], [0.218, 3.897, 7.35], [6.016, 2.205, 10.789], [1.136, 2.803, 12.118], [9.927, 5.966, 5.914], [1.153, 6.205, 7.913], [5.921, 3.552, 11.729], [7.592, 0.254, 5.104], [9.147, 8.628, 11.607], [3.555, 4.084, 7.858], [7.37, 1.573, 10.196], [9.842, 8.785, 14.106], [7.757, 0.395, 14.353], [2.109, 2.637, 10.828], [6.264, 4.364, 6.099], [4.608, 4.58, 11.442], [9.478, 10.349, 9.366], [0.225, 5.484, 10.312], [4.898, 4.13, 8.771], [9.628, 1.586, 11.232], [6.743, 2.852, 5.649], [3.355, 4.049, 6.232], [3.217, 3.781, 11.137], [0.94, 9.397, 7.482], [4.732, 4.597, 5.544], [8.635, 9.6, 5.631], [7.431, 8.43, 9.561], [4.586, 9.541, 22.091], [0.698, 7.857, 20.024], [0.424, 9.525, 18.1], [3.093, 5.98, 18.266], [9.795, 4.159, 18.538], [7.355, 0.795, 23.85], [2.057, 9.539, 21.884], [0.815, 2.541, 23.473], [7.354, 7.797, 23.862], [8.451, 2.514, 18.323], [7.354, 4.29, 23.857], [4.911, 4.295, 23.899], [4.479, 0.753, 18.598], [4.911, 7.789, 23.902], [4.59, 2.543, 22.086], [8.459, 4.38, 20.141], [8.462, 0.799, 20.234], [5.903, 4.237, 19.951], [3.221, 4.288, 20.218], [0.711, 4.224, 20.023], [6.06, 2.542, 23.479], [9.833, 9.541, 22.093], [4.431, 4.299, 18.494], [3.138, 9.615, 18.224], [7.06, 2.517, 19.757], [4.913, 0.794, 23.902], [7.306, 6.05, 21.901], [6.058, 9.541, 23.482], [3.236, 2.519, 18.302], [3.203, 7.804, 20.191], [9.685, 0.806, 18.534], [0.809, 6.042, 23.475], [1.841, 2.516, 19.746], [1.828, 9.56, 19.742], [0.673, 0.766, 19.956], [3.472, 7.792, 22.37], [6.054, 6.042, 23.482], [5.635, 9.509, 18.294], [3.204, 0.77, 20.245], [8.719, 7.793, 22.384], [4.616, 5.558, 12.697], [7.304, 9.543, 21.897], [6.96, 6.032, 19.789], [4.588, 6.044, 22.082], [10.167, 4.295, 23.904], [5.293, 9.268, 14.37], [2.108, 7.795, 23.848], [4.895, 3.967, 16.283], [9.835, 6.045, 22.089], [1.769, 6.023, 19.769], [7.031, 9.528, 19.781], [4.678, 0.74, 16.402], [3.474, 4.293, 22.367], [4.323, 8.021, 16.431], [5.931, 0.804, 20.049], [2.061, 2.544, 21.884], [8.443, 7.73, 20.224], [2.108, 4.289, 23.842], [4.444, 7.758, 18.529], [3.476, 0.792, 22.368], [8.722, 4.294, 22.382], [10.168, 0.793, 23.902], [9.837, 2.545, 22.09], [0.813, 9.539, 23.474], [5.912, 7.766, 20.048], [8.725, 0.793, 22.379], [2.108, 0.79, 23.838], [0.201, 6.032, 18.407], [9.726, 7.868, 18.624], [2.058, 6.048, 21.889], [10.166, 7.79, 23.906], [7.31, 2.548, 21.895], [5.735, 2.435, 18.11], [4.636, 7.805, 12.805], [7.547, 8.637, 14.299], [0.578, 9.437, 15.834], [9.428, 4.686, 16.388], [5.49, 2.369, 15.983], [2.884, 1.221, 10.801], [7.441, 6.306, 15.137], [6.697, 7.995, 12.156], [8.141, 6.252, 18.072], [0.438, 2.522, 18.182], [2.701, 9.639, 15.034], [9.631, 7.555, 16.422], [4.226, 9.529, 15.67], [7.327, 2.613, 15.753], [5.576, 6.036, 18.247], [6.053, 4.622, 14.251], [8.593, 1.554, 15.107], [5.224, 2.389, 14.38], [8.429, 9.556, 18.331], [8.634, 6.159, 16.378], [9.571, 0.786, 16.283]]}, "structure_after_r2SCAN": {"cell_angstrom": [10.5, 10.5, 29.0], "elements": "O O O O Si O O Si Si Si O O Si O O O O Si Si O O O O O Si Si O Si O O O O O Si Si Si O Si Si Si Si O O O O O O Si O O O O O O O O O O Si Si Si O O Si O O Si O O O Si O O O O O Hf O O Hf O O O O Hf O O O O O O O Hf O Hf O Hf O O Hf O O Hf Hf Hf Hf O Hf Hf O O Hf O O Hf O O O O O O Hf Hf O Hf O O O O O Hf Hf Hf O O Hf O Hf O O Hf O O O O Ca Ca Ca O V O O O O O O O V O O Ca V O O V O", "tags": "1011010000011000100100010110010101111111100011011001010111101110100100012111122221221221111122111222111211122112121221212111211212122222122112221111111111111111111111", "positions_angstrom": [[2.184, 7.254, 10.16], [8.428, 9.501, 7.24], [1.277, 2.634, 9.411], [10.168, 6.409, 12.661], [6.46, 1.243, 5.764], [8.222, 6.202, 10.887], [7.334, 5.438, 5.481], [0.918, 10.482, 6.278], [5.293, 10.36, 8.009], [8.407, 6.592, 5.939], [3.147, 2.494, 5.847], [9.284, 4.012, 11.986], [7.794, 7.795, 11.037], [2.041, 4.934, 5.817], [6.105, 4.55, 7.731], [6.341, 0.931, 7.356], [4.97, 10.282, 9.556], [0.314, 2.493, 8.091], [7.405, 8.448, 7.936], [1.429, 9.761, 9.97], [0.814, 1.424, 7.001], [8.409, 8.034, 5.109], [5.873, 8.886, 7.547], [4.891, 5.235, 9.961], [0.693, 5.272, 6.685], [4.149, 0.228, 10.864], [5.297, 1.023, 11.664], [3.574, 0.929, 5.892], [9.287, 2.164, 8.484], [5.175, 2.664, 9.439], [3.861, 0.274, 7.368], [3.565, 9.277, 11.424], [2.281, 0.068, 5.38], [0.216, 9.394, 8.952], [10.244, 8.049, 12.693], [9.566, 5.503, 11.455], [1.274, 8.469, 12.298], [0.852, 6.637, 9.405], [8.915, 1.281, 9.813], [10.046, 2.615, 12.342], [2.096, 8.684, 10.946], [7.872, 6.982, 7.431], [10.147, 10.115, 5.33], [5.003, 0.852, 5.094], [9.651, 2.161, 13.829], [10.294, 7.862, 9.255], [0.218, 3.897, 7.35], [6.011, 2.204, 10.785], [1.144, 2.76, 12.119], [9.927, 5.966, 5.914], [1.153, 6.205, 7.913], [5.878, 3.543, 11.727], [7.592, 0.254, 5.104], [9.145, 8.557, 11.603], [3.555, 4.084, 7.858], [7.372, 1.581, 10.194], [9.916, 8.637, 14.103], [7.906, 0.084, 14.144], [2.108, 2.619, 10.826], [6.264, 4.364, 6.099], [4.583, 4.589, 11.436], [9.483, 10.338, 9.35], [0.194, 5.447, 10.268], [4.898, 4.13, 8.771], [9.652, 1.536, 11.212], [6.743, 2.852, 5.649], [3.355, 4.049, 6.232], [3.198, 3.782, 11.109], [0.94, 9.397, 7.482], [4.732, 4.597, 5.544], [8.635, 9.6, 5.631], [7.435, 8.409, 9.563], [4.674, 9.066, 21.964], [0.79, 7.404, 19.892], [0.518, 9.065, 17.981], [3.187, 5.508, 18.188], [9.89, 3.678, 18.405], [7.443, 0.32, 23.724], [2.146, 9.064, 21.758], [0.903, 2.066, 23.346], [7.443, 7.322, 23.736], [8.552, 2.045, 18.221], [7.443, 3.815, 23.73], [5.0, 3.82, 23.772], [4.578, 0.328, 18.479], [5.0, 7.314, 23.775], [4.679, 2.068, 21.959], [8.547, 3.928, 19.999], [8.547, 0.313, 20.103], [5.994, 3.772, 19.882], [3.283, 3.817, 20.115], [0.782, 3.751, 19.901], [6.148, 2.067, 23.353], [9.922, 9.066, 21.967], [4.522, 3.828, 18.431], [3.227, 9.192, 17.931], [7.157, 2.056, 19.649], [5.001, 0.319, 23.775], [7.394, 5.575, 21.775], [6.147, 9.066, 23.356], [3.322, 2.057, 18.216], [3.291, 7.388, 20.044], [9.771, 0.339, 18.419], [0.898, 5.567, 23.349], [1.914, 2.044, 19.636], [1.942, 9.092, 19.583], [0.762, 0.282, 19.836], [3.56, 7.317, 22.244], [6.143, 5.568, 23.356], [5.702, 9.036, 18.089], [3.294, 0.255, 20.096], [8.807, 7.318, 22.257], [4.56, 5.553, 12.701], [7.393, 9.068, 21.771], [7.072, 5.558, 19.686], [4.677, 5.569, 21.956], [10.256, 3.82, 23.777], [5.531, 8.907, 14.687], [2.196, 7.32, 23.722], [4.903, 3.559, 16.272], [9.923, 5.57, 21.963], [1.834, 5.55, 19.659], [7.118, 9.059, 19.64], [4.689, 0.404, 16.311], [3.563, 3.818, 22.241], [4.351, 7.375, 16.357], [6.026, 0.317, 19.915], [2.15, 2.069, 21.758], [8.54, 7.262, 20.094], [2.197, 3.814, 23.715], [4.554, 7.232, 18.433], [3.565, 0.317, 22.241], [8.811, 3.819, 22.256], [10.256, 0.318, 23.775], [9.926, 2.07, 21.963], [0.902, 9.064, 23.348], [6.014, 7.31, 19.919], [8.814, 0.318, 22.253], [2.196, 0.315, 23.712], [0.284, 5.565, 18.284], [9.82, 7.403, 18.5], [2.147, 5.573, 21.762], [10.254, 7.315, 23.78], [7.399, 2.073, 21.769], [5.827, 2.002, 18.027], [4.626, 7.824, 12.953], [7.69, 8.321, 14.431], [0.764, 9.066, 15.766], [9.473, 4.211, 16.286], [5.53, 1.959, 15.9], [2.896, 1.208, 10.795], [7.489, 5.921, 15.083], [6.678, 7.944, 12.172], [8.215, 5.846, 17.934], [0.54, 2.047, 18.057], [2.921, 9.057, 14.917], [9.735, 7.108, 16.274], [4.295, 9.004, 15.86], [7.377, 2.086, 15.777], [5.686, 5.546, 18.151], [5.793, 4.483, 14.362], [8.677, 1.2, 15.019], [5.324, 2.144, 14.295], [8.51, 9.087, 18.183], [8.729, 5.715, 16.264], [9.669, 0.377, 16.163]]}, "run_times": ["melt and quench of 2 cells with the learned potential PET-MAD, 64 runs (166 atoms): 2,355 to 5,177 s each on 4 vCPUs (AMD EPYC, Intel Xeon).", "r²SCAN relaxation, 128 runs (166 atoms): 123 to 894 s each on 16 vCPUs (AMD EPYC, Intel Xeon).", "HSE06 single point, 4 runs (166 atoms): 862 to 1,132 s each on 16 vCPUs (Intel Xeon)."]}